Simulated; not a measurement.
{"material": "amorphous Ge₀.₆Zr₀.₄O₂ on GaN", "family": "amorphous insulators on GaN and silicon carbide", "design": {"channel": "GaN", "host": "Ge", "guest": "Zr", "share": 0.4, "nitrogen": 0}, "what": "one periodic stack of amorphous Ge₀.₆Zr₀.₄O₂ and GaN(0001), with two interfaces", "formula": "Ga120Zr15Ge23H18N120O85", "method": "Quenched from the melt with the learned potential PET-MAD, and partly relaxed in r²SCAN with the channel's inner planes held. The barriers use this stack's line-up, HSE06 edges for the channel, and dielectric-dependent PBE0 edges for the vibrating glass. The channel is two mirrored halves, whose backs are capped with hydrogen and face each other across a gap.", "check_against_measurements": {"summary": "Barriers for holes were compared with 18 photoemission values from three groups, mostly of simple oxides on GaN. A change of insulator within one group's values was 0.63 eV off, against 1.03 eV for predicting no change, but among the metal oxides alone it was hardly better than predicting no change. Barriers for electrons failed the same check (1.6 eV off, no better than no change), and oxynitrides, the interface's own dipole and the other properties are unchecked.", "properties": {"barrier for holes": {"bar": "missed, with an error in a change of 0.63 eV, where 0.5 was allowed and predicting no change gives 1.03", "least_change_taken_as_resolved": "0.65 eV"}}, "failed": {"barrier for electrons": "an error in a change of 1.63 eV, against a bar of 0.50 and 1.60 for predicting no change"}}, "known_limit": "Against 12 measured cases on GaN and SiC, ten of this method's conduction edges were within about 0.8 eV, as often high as low. MgO's was about 3 eV too low, and that of an oxide of Al and Ti 1.5 eV too high. So a change in the barrier for electrons between insulators was no better than predicting none.", "caveats": ["By our own rule, a cell is partly crystallised if its cations' strongest Bragg peak is over half a perfect crystal's. Glassy ones have 0.15 to 0.4 of it, and some lie between.", "The hybrid's gaps of these glasses can miss those of real films by about 2 eV either way. Silica's is 9.9 eV against a measured 8.9 (Afanas'ev and Stesmans, 2000), and MgO's barriers on GaN are 2.3 eV for holes and 0.1 for electrons, against a measured 1.2 and 2.8 (Supardan and colleagues, 2019)."], "quench_ps": 14.1, "partly_crystallised": false, "strongest_bragg_peak_of_the_cations": 0.304, "barriers_ev": {"electrons": 1.485, "holes": 1.696}, "r2scan_gap_at_one_k_point_ev": 2.35, "largest_force_left_ev_angstrom": 0.082, "structure_from_learned_potential": {"lattice_angstrom": [[9.567, 5.524, 0.0], [-9.567, 5.524, 0.0], [0.0, 0.0, 47.951]], "sites_fractional": [["Ga", 0.9968, 0.4998, 0.5848], ["Ga", 0.1761, 0.8317, 0.5855], ["Ga", 0.9958, 0.9958, 0.5892], ["Ga", 0.1621, 0.332, 0.5839], ["Ga", 0.334, 0.6616, 0.583], ["Ga", 0.3283, 0.1608, 0.5871], ["Ga", 0.5002, 0.4987, 0.5848], ["Ga", 0.6659, 0.8322, 0.585], ["Ga", 0.503, 0.0004, 0.5829], ["Ga", 0.6624, 0.3299, 0.5854], ["Ga", 0.8279, 0.6629, 0.5834], ["Ga", 0.8331, 0.1671, 0.585], ["N", 0.1673, 0.6642, 0.5714], ["N", 0.3343, 0.9996, 0.5711], ["N", 0.1601, 0.1609, 0.5733], ["N", 0.3339, 0.4965, 0.5707], ["N", 0.5007, 0.8305, 0.5706], ["N", 0.4937, 0.3282, 0.5726], ["N", 0.6647, 0.6655, 0.5707], ["N", 0.8351, 0.9985, 0.5727], ["N", 0.6681, 0.1679, 0.5713], ["N", 0.8283, 0.4966, 0.5712], ["N", 0.0037, 0.832, 0.5745], ["N", 0.9969, 0.3348, 0.5711], ["Ga", 0.1666, 0.6665, 0.5308], ["Ga", 0.3335, 0.0003, 0.5309], ["Ga", 0.1656, 0.1652, 0.5321], ["Ga", 0.3338, 0.4996, 0.5306], ["Ga", 0.5005, 0.8329, 0.5305], ["Ga", 0.4988, 0.3323, 0.5316], ["Ga", 0.6659, 0.6665, 0.5306], ["Ga", 0.8343, 0.9999, 0.5317], ["Ga", 0.6676, 0.1674, 0.5309], ["Ga", 0.8326, 0.4991, 0.5309], ["Ga", 0.0011, 0.8342, 0.5321], ["Ga", 0.9997, 0.3338, 0.5309], ["N", 0.0, 0.5, 0.5176], ["N", 0.1667, 0.8333, 0.5176], ["N", 0.0, 0.0, 0.5176], ["N", 0.1667, 0.3333, 0.5176], ["N", 0.3333, 0.6667, 0.5176], ["N", 0.3333, 0.1667, 0.5176], ["N", 0.5, 0.5, 0.5176], ["N", 0.6667, 0.8333, 0.5176], ["N", 0.5, 0.0, 0.5176], ["N", 0.6667, 0.3333, 0.5176], ["N", 0.8333, 0.6667, 0.5176], ["N", 0.8333, 0.1667, 0.5176], ["Ga", 0.0, 0.5, 0.4768], ["Ga", 0.1667, 0.8333, 0.4768], ["Ga", 0.0, 0.0, 0.4768], ["Ga", 0.1667, 0.3333, 0.4768], ["Ga", 0.3333, 0.6667, 0.4768], ["Ga", 0.3333, 0.1667, 0.4768], ["Ga", 0.5, 0.5, 0.4768], ["Ga", 0.6667, 0.8333, 0.4768], ["Ga", 0.5, 0.0, 0.4768], ["Ga", 0.6667, 0.3333, 0.4768], ["Ga", 0.8333, 0.6667, 0.4768], ["Ga", 0.8333, 0.1667, 0.4768], ["N", 0.1667, 0.6667, 0.4635], ["N", 0.3333, 1.0, 0.4635], ["N", 0.1667, 0.1667, 0.4635], ["N", 0.3333, 0.5, 0.4635], ["N", 0.5, 0.8333, 0.4635], ["N", 0.5, 0.3333, 0.4635], ["N", 0.6667, 0.6667, 0.4635], ["N", 0.8333, 1.0, 0.4635], ["N", 0.6667, 0.1667, 0.4635], ["N", 0.8333, 0.5, 0.4635], ["N", 0.0, 0.8333, 0.4635], ["N", 1.0, 0.3333, 0.4635], ["Ga", 0.1667, 0.6667, 0.4226], ["Ga", 0.3333, 1.0, 0.4226], ["Ga", 0.1667, 0.1667, 0.4226], ["Ga", 0.3333, 0.5, 0.4226], ["Ga", 0.5, 0.8333, 0.4226], ["Ga", 0.5, 0.3333, 0.4226], ["Ga", 0.6667, 0.6667, 0.4226], ["Ga", 0.8333, 1.0, 0.4226], ["Ga", 0.6667, 0.1667, 0.4226], ["Ga", 0.8333, 0.5, 0.4226], ["Ga", 0.0, 0.8333, 0.4226], ["Ga", 1.0, 0.3333, 0.4226], ["N", 0.0, 0.5, 0.4093], ["N", 0.1667, 0.8333, 0.4093], ["N", 0.0, 0.0, 0.4093], ["N", 0.1667, 0.3333, 0.4093], ["N", 0.3333, 0.6667, 0.4093], ["N", 0.3333, 0.1667, 0.4093], ["N", 0.5, 0.5, 0.4093], ["N", 0.6667, 0.8333, 0.4093], ["N", 0.5, 0.0, 0.4093], ["N", 0.6667, 0.3333, 0.4093], ["N", 0.8333, 0.6667, 0.4093], ["N", 0.8333, 0.1667, 0.4093], ["Ga", 0.0, 0.5, 0.3685], ["Ga", 0.1667, 0.8333, 0.3685], ["Ga", 0.0, 0.0, 0.3685], ["Ga", 0.1667, 0.3333, 0.3685], ["Ga", 0.3333, 0.6667, 0.3685], ["Ga", 0.3333, 0.1667, 0.3685], ["Ga", 0.5, 0.5, 0.3685], ["Ga", 0.6667, 0.8333, 0.3685], ["Ga", 0.5, 0.0, 0.3685], ["Ga", 0.6667, 0.3333, 0.3685], ["Ga", 0.8333, 0.6667, 0.3685], ["Ga", 0.8333, 0.1667, 0.3685], ["N", 0.1667, 0.6667, 0.3551], ["N", 0.3333, 1.0, 0.3551], ["N", 0.1667, 0.1667, 0.3551], ["N", 0.3333, 0.5, 0.3551], ["N", 0.5, 0.8333, 0.3551], ["N", 0.5, 0.3333, 0.3551], ["N", 0.6667, 0.6667, 0.3551], ["N", 0.8333, 1.0, 0.3551], ["N", 0.6667, 0.1667, 0.3551], ["N", 0.8333, 0.5, 0.3551], ["N", 0.0, 0.8333, 0.3551], ["N", 1.0, 0.3333, 0.3551], ["H", 0.3333, 1.0, 0.3339], ["H", 0.1667, 0.1667, 0.3339], ["H", 0.3333, 0.5, 0.3339], ["H", 0.5, 0.8333, 0.3339], ["H", 0.6667, 0.6667, 0.3339], ["H", 0.6667, 0.1667, 0.3339], ["H", 0.8333, 0.5, 0.3339], ["H", 0.0, 0.8333, 0.3339], ["H", 1.0, 0.3333, 0.3339], ["Ga", 0.0054, 0.508, 0.9962], ["Ga", 0.1713, 0.8346, 0.9999], ["Ga", 0.0004, 0.002, 0.9996], ["Ga", 0.1709, 0.3374, 0.002], ["Ga", 0.339, 0.6651, 0.0016], ["Ga", 0.3316, 0.1673, 0.0009], ["Ga", 0.511, 0.4968, 0.0028], ["Ga", 0.6652, 0.8395, 0.996], ["Ga", 0.5015, 0.0069, 0.0007], ["Ga", 0.6632, 0.3466, 0.0021], ["Ga", 0.8341, 0.6739, 0.9999], ["Ga", 0.8359, 0.1747, 0.9987], ["N", 0.1711, 0.6667, 0.013], ["N", 0.3334, 0.0026, 0.0139], ["N", 0.165, 0.1679, 0.0139], ["N", 0.3404, 0.4978, 0.0146], ["N", 0.5035, 0.8388, 0.0127], ["N", 0.4921, 0.3255, 0.017], ["N", 0.6661, 0.6751, 0.0131], ["N", 0.8314, 0.0029, 0.0114], ["N", 0.6691, 0.1772, 0.0125], ["N", 0.8394, 0.5077, 0.0123], ["N", 0.0057, 0.838, 0.0132], ["N", 0.0043, 0.3413, 0.0122], ["Ga", 0.1665, 0.6661, 0.0537], ["Ga", 0.3331, 0.0002, 0.0542], ["Ga", 0.1667, 0.1666, 0.0543], ["Ga", 0.3343, 0.4995, 0.0548], ["Ga", 0.5017, 0.8343, 0.0537], ["Ga", 0.4986, 0.3318, 0.0561], ["Ga", 0.6669, 0.669, 0.0539], ["Ga", 0.8327, 0.9999, 0.053], ["Ga", 0.6671, 0.168, 0.0537], ["Ga", 0.8354, 0.5017, 0.0536], ["Ga", 0.0014, 0.8345, 0.0538], ["Ga", 0.0003, 0.3349, 0.0534], ["N", 0.0, 0.5, 0.0675], ["N", 0.1667, 0.8333, 0.0675], ["N", 0.0, 0.0, 0.0675], ["N", 0.1667, 0.3333, 0.0675], ["N", 0.3333, 0.6667, 0.0675], ["N", 0.3333, 0.1667, 0.0675], ["N", 0.5, 0.5, 0.0675], ["N", 0.6667, 0.8333, 0.0675], ["N", 0.5, 0.0, 0.0675], ["N", 0.6667, 0.3333, 0.0675], ["N", 0.8333, 0.6667, 0.0675], ["N", 0.8333, 0.1667, 0.0675], ["Ga", 0.0, 0.5, 0.1083], ["Ga", 0.1667, 0.8333, 0.1083], ["Ga", 0.0, 0.0, 0.1083], ["Ga", 0.1667, 0.3333, 0.1083], ["Ga", 0.3333, 0.6667, 0.1083], ["Ga", 0.3333, 0.1667, 0.1083], ["Ga", 0.5, 0.5, 0.1083], ["Ga", 0.6667, 0.8333, 0.1083], ["Ga", 0.5, 0.0, 0.1083], ["Ga", 0.6667, 0.3333, 0.1083], ["Ga", 0.8333, 0.6667, 0.1083], ["Ga", 0.8333, 0.1667, 0.1083], ["N", 0.1667, 0.6667, 0.1217], ["N", 0.3333, 1.0, 0.1217], ["N", 0.1667, 0.1667, 0.1217], ["N", 0.3333, 0.5, 0.1217], ["N", 0.5, 0.8333, 0.1217], ["N", 0.5, 0.3333, 0.1217], ["N", 0.6667, 0.6667, 0.1217], ["N", 0.8333, 1.0, 0.1217], ["N", 0.6667, 0.1667, 0.1217], ["N", 0.8333, 0.5, 0.1217], ["N", 0.0, 0.8333, 0.1217], ["N", 1.0, 0.3333, 0.1217], ["Ga", 0.1667, 0.6667, 0.1625], ["Ga", 0.3333, 1.0, 0.1625], ["Ga", 0.1667, 0.1667, 0.1625], ["Ga", 0.3333, 0.5, 0.1625], ["Ga", 0.5, 0.8333, 0.1625], ["Ga", 0.5, 0.3333, 0.1625], ["Ga", 0.6667, 0.6667, 0.1625], ["Ga", 0.8333, 1.0, 0.1625], ["Ga", 0.6667, 0.1667, 0.1625], ["Ga", 0.8333, 0.5, 0.1625], ["Ga", 0.0, 0.8333, 0.1625], ["Ga", 1.0, 0.3333, 0.1625], ["N", 0.0, 0.5, 0.1758], ["N", 0.1667, 0.8333, 0.1758], ["N", 0.0, 0.0, 0.1758], ["N", 0.1667, 0.3333, 0.1758], ["N", 0.3333, 0.6667, 0.1758], ["N", 0.3333, 0.1667, 0.1758], ["N", 0.5, 0.5, 0.1758], ["N", 0.6667, 0.8333, 0.1758], ["N", 0.5, 0.0, 0.1758], ["N", 0.6667, 0.3333, 0.1758], ["N", 0.8333, 0.6667, 0.1758], ["N", 0.8333, 0.1667, 0.1758], ["Ga", 0.0, 0.5, 0.2167], ["Ga", 0.1667, 0.8333, 0.2167], ["Ga", 0.0, 0.0, 0.2167], ["Ga", 0.1667, 0.3333, 0.2167], ["Ga", 0.3333, 0.6667, 0.2167], ["Ga", 0.3333, 0.1667, 0.2167], ["Ga", 0.5, 0.5, 0.2167], ["Ga", 0.6667, 0.8333, 0.2167], ["Ga", 0.5, 0.0, 0.2167], ["Ga", 0.6667, 0.3333, 0.2167], ["Ga", 0.8333, 0.6667, 0.2167], ["Ga", 0.8333, 0.1667, 0.2167], ["N", 0.1667, 0.6667, 0.23], ["N", 0.3333, 1.0, 0.23], ["N", 0.1667, 0.1667, 0.23], ["N", 0.3333, 0.5, 0.23], ["N", 0.5, 0.8333, 0.23], ["N", 0.5, 0.3333, 0.23], ["N", 0.6667, 0.6667, 0.23], ["N", 0.8333, 1.0, 0.23], ["N", 0.6667, 0.1667, 0.23], ["N", 0.8333, 0.5, 0.23], ["N", 0.0, 0.8333, 0.23], ["N", 1.0, 0.3333, 0.23], ["H", 0.3333, 1.0, 0.2513], ["H", 0.1667, 0.1667, 0.2513], ["H", 0.3333, 0.5, 0.2513], ["H", 0.5, 0.8333, 0.2513], ["H", 0.6667, 0.6667, 0.2513], ["H", 0.6667, 0.1667, 0.2513], ["H", 0.8333, 0.5, 0.2513], ["H", 0.0, 0.8333, 0.2513], ["H", 1.0, 0.3333, 0.2513], ["O", 0.4697, 0.8967, 0.7697], ["O", 0.6413, 0.129, 0.8002], ["O", 0.4247, 0.8483, 0.6704], ["Ge", 0.646, 0.6779, 0.6415], ["O", 0.6762, 0.8727, 0.9545], ["O", 0.6189, 0.4537, 0.9741], ["Zr", 0.3052, 0.4803, 0.6478], ["Ge", 0.3073, 0.5072, 0.9417], ["O", 0.5181, 0.2751, 0.6806], ["Ge", 0.9126, 0.6068, 0.6416], ["O", 0.5093, 0.6431, 0.6665], ["O", 0.3818, 0.6392, 0.966], ["Ge", 0.5758, 0.8764, 0.9243], ["Ge", 0.2741, 0.505, 0.7707], ["O", 0.9008, 0.101, 0.9077], ["O", 0.6017, 0.2906, 0.7649], ["O", 0.0822, 0.283, 0.8648], ["Ge", 0.0576, 0.5542, 0.9229], ["Zr", 0.4843, 0.0843, 0.7712], ["Zr", 0.2385, 0.385, 0.8387], ["O", 0.8569, 0.3033, 0.7332], ["O", 0.347, 0.6731, 0.6222], ["O", 0.3165, 0.7522, 0.719], ["Ge", 0.594, 0.2055, 0.8256], ["O", 0.4561, 0.4823, 0.7126], ["Ge", 0.7317, 0.5584, 0.8232], ["O", 0.9134, 0.6235, 0.8242], ["O", 0.0047, 0.8906, 0.9159], ["O", 0.992, 0.5378, 0.6219], ["O", 0.3246, 0.0026, 0.9156], ["O", 0.5058, 0.525, 0.6234], ["Zr", 0.5047, 0.1652, 0.8932], ["O", 0.2844, 0.9886, 0.6874], ["Ge", 0.2607, 0.0756, 0.8347], ["O", 0.7074, 0.8547, 0.7736], ["O", 0.191, 0.2029, 0.9124], ["O", 0.4365, 0.6328, 0.7547], ["O", 0.0992, 0.2759, 0.7191], ["O", 0.5758, 0.8516, 0.7195], ["O", 0.7934, 0.4895, 0.6669], ["O", 0.171, 0.3693, 0.6204], ["O", 0.3236, 0.0671, 0.8677], ["O", 0.0549, 0.8114, 0.7219], ["O", 0.3939, 0.7996, 0.9245], ["O", 0.1411, 0.8928, 0.8323], ["Zr", 0.8096, 0.2148, 0.9231], ["Zr", 0.8647, 0.6418, 0.7051], ["Ge", 0.0488, 0.1443, 0.8875], ["O", 0.577, 0.1201, 0.7287], ["O", 0.6876, 0.6233, 0.8524], ["O", 0.1005, 0.0452, 0.7455], ["Zr", 0.1774, 0.968, 0.6503], ["O", 0.7891, 0.7097, 0.736], ["Ge", 0.3849, 0.8371, 0.6355], ["O", 0.3309, 0.1899, 0.9619], ["O", 0.198, 0.3439, 0.9617], ["O", 0.6226, 0.0405, 0.9095], ["O", 0.6832, 0.5997, 0.7915], ["O", 0.4064, 0.108, 0.8123], ["O", 0.2237, 0.8369, 0.6252], ["O", 0.8394, 0.2069, 0.9617], ["Ge", 0.7025, 0.3062, 0.7354], ["Zr", 0.8173, 0.8147, 0.9314], ["O", 0.2891, 0.1118, 0.6237], ["O", 0.102, 0.7065, 0.9031], ["Zr", 0.5613, 0.5772, 0.884], ["O", 0.0591, 0.9965, 0.683], ["O", 0.3037, 0.3166, 0.6654], ["O", 0.6797, 0.1762, 0.6679], ["O", 0.9947, 0.9638, 0.6301], ["Ge", 0.4085, 0.3333, 0.6932], ["O", 0.2499, 0.5068, 0.8064], ["Zr", 0.0314, 0.4051, 0.7102], ["O", 0.3892, 0.512, 0.8627], ["Zr", 0.4398, 0.9515, 0.7063], ["O", 0.8551, 0.1706, 0.6219], ["O", 0.6083, 0.1662, 0.86], ["O", 0.0144, 0.7425, 0.6643], ["O", 0.6862, 0.828, 0.623], ["O", 0.7805, 0.7551, 0.6703], ["O", 0.9436, 0.845, 0.7885], ["Ge", 0.7841, 0.7492, 0.7706], ["O", 0.7957, 0.6452, 0.6222], ["O", 0.2474, 0.2201, 0.8265], ["O", 0.6405, 0.3272, 0.6229], ["O", 0.3033, 0.9638, 0.7401], ["O", 0.1558, 0.5239, 0.7497], ["Zr", 0.1562, 0.7216, 0.7425], ["O", 0.0022, 0.5761, 0.7163], ["Ge", 0.1767, 0.9929, 0.7176], ["Zr", 0.4286, 0.6468, 0.7041], ["O", 0.0106, 0.5389, 0.9584], ["O", 0.2426, 0.5303, 0.6848], ["O", 0.3098, 0.2012, 0.7187], ["O", 0.5146, 0.9867, 0.6204], ["O", 0.8356, 0.7422, 0.9655], ["O", 0.0199, 0.0448, 0.9616], ["O", 0.7203, 0.4503, 0.7177], ["Ge", 0.6551, 0.3149, 0.658], ["O", 0.635, 0.3786, 0.827], ["O", 0.4454, 0.4941, 0.927], ["O", 0.6309, 0.7788, 0.9033], ["O", 0.82, 0.028, 0.6722], ["O", 0.1328, 0.7424, 0.7832], ["O", 0.963, 0.331, 0.6724], ["Ge", 0.5573, 0.819, 0.756], ["O", 0.7254, 0.609, 0.9153], ["O", 0.193, 0.8326, 0.9619], ["O", 0.919, 0.4056, 0.9077], ["O", 0.4973, 0.01, 0.9626], ["O", 0.5174, 0.3575, 0.8921], ["O", 0.1945, 0.514, 0.918], ["Ge", 0.0326, 0.7747, 0.8061], ["Zr", 0.1406, 0.8983, 0.8903], ["Ge", 0.9021, 0.9365, 0.6632], ["O", 0.0661, 0.0185, 0.8685], ["Ge", 0.3461, 0.9089, 0.9434], ["O", 0.64, 0.2713, 0.9266], ["Zr", 0.5979, 0.4262, 0.933], ["Ge", 0.8352, 0.1795, 0.6569], ["O", 0.2655, 0.3408, 0.7678], ["Ge", 0.1865, 0.2248, 0.7406], ["Ge", 0.1774, 0.1766, 0.9481]]}, "structure_after_r2scan": {"lattice_angstrom": [[9.567, 5.524, 0.0], [-9.567, 5.524, 0.0], [0.0, 0.0, 47.951]], "sites_fractional": [["Ga", 0.9971, 0.5005, 0.5848], ["Ga", 0.1764, 0.8325, 0.5853], ["Ga", 0.9967, 0.9967, 0.5891], ["Ga", 0.1627, 0.3326, 0.5841], ["Ga", 0.3345, 0.6624, 0.5831], ["Ga", 0.3289, 0.1612, 0.5871], ["Ga", 0.5007, 0.4995, 0.5849], ["Ga", 0.6666, 0.833, 0.5852], ["Ga", 0.5038, 0.0014, 0.583], ["Ga", 0.663, 0.3307, 0.5853], ["Ga", 0.828, 0.6635, 0.5834], ["Ga", 0.8341, 0.1678, 0.5849], ["N", 0.1676, 0.6647, 0.5714], ["N", 0.335, 0.0001, 0.5712], ["N", 0.161, 0.1618, 0.5734], ["N", 0.3345, 0.4975, 0.5709], ["N", 0.5011, 0.8311, 0.5708], ["N", 0.4944, 0.3292, 0.5727], ["N", 0.6652, 0.6663, 0.5708], ["N", 0.8356, 0.9991, 0.5727], ["N", 0.6689, 0.1687, 0.5713], ["N", 0.8287, 0.4975, 0.5713], ["N", 0.0039, 0.8326, 0.5745], ["N", 0.9978, 0.3358, 0.5711], ["Ga", 0.1666, 0.6664, 0.5308], ["Ga", 0.3335, 0.0005, 0.5309], ["Ga", 0.1656, 0.1654, 0.5321], ["Ga", 0.3338, 0.4996, 0.5306], ["Ga", 0.5006, 0.833, 0.5306], ["Ga", 0.4987, 0.3324, 0.5316], ["Ga", 0.6659, 0.6666, 0.5306], ["Ga", 0.8343, 0.9999, 0.5317], ["Ga", 0.6675, 0.1675, 0.5309], ["Ga", 0.8325, 0.4991, 0.5309], ["Ga", 0.0012, 0.8343, 0.532], ["Ga", 0.9997, 0.3339, 0.5309], ["N", 0.0, 0.5, 0.5176], ["N", 0.1667, 0.8333, 0.5176], ["N", 0.0, 0.0, 0.5176], ["N", 0.1667, 0.3333, 0.5176], ["N", 0.3333, 0.6667, 0.5176], ["N", 0.3333, 0.1667, 0.5176], ["N", 0.5, 0.5, 0.5176], ["N", 0.6667, 0.8333, 0.5176], ["N", 0.5, 0.0, 0.5176], ["N", 0.6667, 0.3333, 0.5176], ["N", 0.8333, 0.6667, 0.5176], ["N", 0.8333, 0.1667, 0.5176], ["Ga", 0.0, 0.5, 0.4768], ["Ga", 0.1667, 0.8333, 0.4768], ["Ga", 0.0, 0.0, 0.4768], ["Ga", 0.1667, 0.3333, 0.4768], ["Ga", 0.3333, 0.6667, 0.4768], ["Ga", 0.3333, 0.1667, 0.4768], ["Ga", 0.5, 0.5, 0.4768], ["Ga", 0.6667, 0.8333, 0.4768], ["Ga", 0.5, 0.0, 0.4768], ["Ga", 0.6667, 0.3333, 0.4768], ["Ga", 0.8333, 0.6667, 0.4768], ["Ga", 0.8333, 0.1667, 0.4768], ["N", 0.1667, 0.6667, 0.4635], ["N", 0.3333, 1.0, 0.4635], ["N", 0.1667, 0.1667, 0.4635], ["N", 0.3333, 0.5, 0.4635], ["N", 0.5, 0.8333, 0.4635], ["N", 0.5, 0.3333, 0.4635], ["N", 0.6667, 0.6667, 0.4635], ["N", 0.8333, 1.0, 0.4635], ["N", 0.6667, 0.1667, 0.4635], ["N", 0.8333, 0.5, 0.4635], ["N", 0.0, 0.8333, 0.4635], ["N", 1.0, 0.3333, 0.4635], ["Ga", 0.1667, 0.6667, 0.4226], ["Ga", 0.3333, 1.0, 0.4226], ["Ga", 0.1667, 0.1667, 0.4226], ["Ga", 0.3333, 0.5, 0.4226], ["Ga", 0.5, 0.8333, 0.4226], ["Ga", 0.5, 0.3333, 0.4226], ["Ga", 0.6667, 0.6667, 0.4226], ["Ga", 0.8333, 1.0, 0.4226], ["Ga", 0.6667, 0.1667, 0.4226], ["Ga", 0.8333, 0.5, 0.4226], ["Ga", 0.0, 0.8333, 0.4226], ["Ga", 1.0, 0.3333, 0.4226], ["N", 0.0, 0.5, 0.4093], ["N", 0.1667, 0.8333, 0.4093], ["N", 0.0, 0.0, 0.4093], ["N", 0.1667, 0.3333, 0.4093], ["N", 0.3333, 0.6667, 0.4093], ["N", 0.3333, 0.1667, 0.4093], ["N", 0.5, 0.5, 0.4093], ["N", 0.6667, 0.8333, 0.4093], ["N", 0.5, 0.0, 0.4093], ["N", 0.6667, 0.3333, 0.4093], ["N", 0.8333, 0.6667, 0.4093], ["N", 0.8333, 0.1667, 0.4093], ["Ga", 0.0, 0.5, 0.3685], ["Ga", 0.1667, 0.8333, 0.3685], ["Ga", 0.0, 0.0, 0.3685], ["Ga", 0.1667, 0.3333, 0.3685], ["Ga", 0.3333, 0.6667, 0.3685], ["Ga", 0.3333, 0.1667, 0.3685], ["Ga", 0.5, 0.5, 0.3685], ["Ga", 0.6667, 0.8333, 0.3685], ["Ga", 0.5, 0.0, 0.3685], ["Ga", 0.6667, 0.3333, 0.3685], ["Ga", 0.8333, 0.6667, 0.3685], ["Ga", 0.8333, 0.1667, 0.3685], ["N", 0.1667, 0.6667, 0.3551], ["N", 0.3333, 1.0, 0.3551], ["N", 0.1667, 0.1667, 0.3551], ["N", 0.3333, 0.5, 0.3551], ["N", 0.5, 0.8333, 0.3551], ["N", 0.5, 0.3333, 0.3551], ["N", 0.6667, 0.6667, 0.3551], ["N", 0.8333, 1.0, 0.3551], ["N", 0.6667, 0.1667, 0.3551], ["N", 0.8333, 0.5, 0.3551], ["N", 0.0, 0.8333, 0.3551], ["N", 1.0, 0.3333, 0.3551], ["H", 0.3333, 1.0, 0.3339], ["H", 0.1667, 0.1667, 0.3339], ["H", 0.3333, 0.5, 0.3339], ["H", 0.5, 0.8333, 0.3339], ["H", 0.6667, 0.6667, 0.3339], ["H", 0.6667, 0.1667, 0.3339], ["H", 0.8333, 0.5, 0.3339], ["H", 0.0, 0.8333, 0.3339], ["H", 1.0, 0.3333, 0.3339], ["Ga", 0.0047, 0.5061, 0.9964], ["Ga", 0.1697, 0.8332, 0.0003], ["Ga", 0.9992, 0.9999, 0.9997], ["Ga", 0.1694, 0.3351, 0.002], ["Ga", 0.3387, 0.6625, 0.0012], ["Ga", 0.3311, 0.1659, 0.0009], ["Ga", 0.5097, 0.4955, 0.0025], ["Ga", 0.6647, 0.8373, 0.996], ["Ga", 0.5004, 0.0054, 0.0009], ["Ga", 0.6623, 0.3449, 0.0019], ["Ga", 0.8328, 0.6726, 0.9997], ["Ga", 0.8345, 0.1725, 0.9986], ["N", 0.1713, 0.6655, 0.0128], ["N", 0.3326, 0.0015, 0.0141], ["N", 0.1644, 0.1663, 0.014], ["N", 0.3389, 0.4954, 0.0146], ["N", 0.5024, 0.8369, 0.0125], ["N", 0.4918, 0.3248, 0.0169], ["N", 0.6649, 0.6729, 0.0131], ["N", 0.8305, 0.0013, 0.0115], ["N", 0.6684, 0.1757, 0.0125], ["N", 0.8389, 0.5066, 0.0121], ["N", 0.004, 0.8362, 0.0133], ["N", 0.0029, 0.3392, 0.0122], ["Ga", 0.1668, 0.6661, 0.0536], ["Ga", 0.3331, 0.0003, 0.0543], ["Ga", 0.1666, 0.1664, 0.0544], ["Ga", 0.3341, 0.4991, 0.0548], ["Ga", 0.5013, 0.8339, 0.0536], ["Ga", 0.4984, 0.3317, 0.056], ["Ga", 0.6666, 0.6687, 0.0539], ["Ga", 0.8323, 0.9996, 0.053], ["Ga", 0.667, 0.168, 0.0537], ["Ga", 0.8354, 0.5017, 0.0535], ["Ga", 0.001, 0.8342, 0.0539], ["Ga", 0.0001, 0.3348, 0.0534], ["N", 0.0, 0.5, 0.0675], ["N", 0.1667, 0.8333, 0.0675], ["N", 0.0, 0.0, 0.0675], ["N", 0.1667, 0.3333, 0.0675], ["N", 0.3333, 0.6667, 0.0675], ["N", 0.3333, 0.1667, 0.0675], ["N", 0.5, 0.5, 0.0675], ["N", 0.6667, 0.8333, 0.0675], ["N", 0.5, 0.0, 0.0675], ["N", 0.6667, 0.3333, 0.0675], ["N", 0.8333, 0.6667, 0.0675], ["N", 0.8333, 0.1667, 0.0675], ["Ga", 0.0, 0.5, 0.1083], ["Ga", 0.1667, 0.8333, 0.1083], ["Ga", 0.0, 0.0, 0.1083], ["Ga", 0.1667, 0.3333, 0.1083], ["Ga", 0.3333, 0.6667, 0.1083], ["Ga", 0.3333, 0.1667, 0.1083], ["Ga", 0.5, 0.5, 0.1083], ["Ga", 0.6667, 0.8333, 0.1083], ["Ga", 0.5, 0.0, 0.1083], ["Ga", 0.6667, 0.3333, 0.1083], ["Ga", 0.8333, 0.6667, 0.1083], ["Ga", 0.8333, 0.1667, 0.1083], ["N", 0.1667, 0.6667, 0.1217], ["N", 0.3333, 1.0, 0.1217], ["N", 0.1667, 0.1667, 0.1217], ["N", 0.3333, 0.5, 0.1217], ["N", 0.5, 0.8333, 0.1217], ["N", 0.5, 0.3333, 0.1217], ["N", 0.6667, 0.6667, 0.1217], ["N", 0.8333, 1.0, 0.1217], ["N", 0.6667, 0.1667, 0.1217], ["N", 0.8333, 0.5, 0.1217], ["N", 0.0, 0.8333, 0.1217], ["N", 1.0, 0.3333, 0.1217], ["Ga", 0.1667, 0.6667, 0.1625], ["Ga", 0.3333, 1.0, 0.1625], ["Ga", 0.1667, 0.1667, 0.1625], ["Ga", 0.3333, 0.5, 0.1625], ["Ga", 0.5, 0.8333, 0.1625], ["Ga", 0.5, 0.3333, 0.1625], ["Ga", 0.6667, 0.6667, 0.1625], ["Ga", 0.8333, 1.0, 0.1625], ["Ga", 0.6667, 0.1667, 0.1625], ["Ga", 0.8333, 0.5, 0.1625], ["Ga", 0.0, 0.8333, 0.1625], ["Ga", 1.0, 0.3333, 0.1625], ["N", 0.0, 0.5, 0.1758], ["N", 0.1667, 0.8333, 0.1758], ["N", 0.0, 0.0, 0.1758], ["N", 0.1667, 0.3333, 0.1758], ["N", 0.3333, 0.6667, 0.1758], ["N", 0.3333, 0.1667, 0.1758], ["N", 0.5, 0.5, 0.1758], ["N", 0.6667, 0.8333, 0.1758], ["N", 0.5, 0.0, 0.1758], ["N", 0.6667, 0.3333, 0.1758], ["N", 0.8333, 0.6667, 0.1758], ["N", 0.8333, 0.1667, 0.1758], ["Ga", 0.0, 0.5, 0.2167], ["Ga", 0.1667, 0.8333, 0.2167], ["Ga", 0.0, 0.0, 0.2167], ["Ga", 0.1667, 0.3333, 0.2167], ["Ga", 0.3333, 0.6667, 0.2167], ["Ga", 0.3333, 0.1667, 0.2167], ["Ga", 0.5, 0.5, 0.2167], ["Ga", 0.6667, 0.8333, 0.2167], ["Ga", 0.5, 0.0, 0.2167], ["Ga", 0.6667, 0.3333, 0.2167], ["Ga", 0.8333, 0.6667, 0.2167], ["Ga", 0.8333, 0.1667, 0.2167], ["N", 0.1667, 0.6667, 0.23], ["N", 0.3333, 1.0, 0.23], ["N", 0.1667, 0.1667, 0.23], ["N", 0.3333, 0.5, 0.23], ["N", 0.5, 0.8333, 0.23], ["N", 0.5, 0.3333, 0.23], ["N", 0.6667, 0.6667, 0.23], ["N", 0.8333, 1.0, 0.23], ["N", 0.6667, 0.1667, 0.23], ["N", 0.8333, 0.5, 0.23], ["N", 0.0, 0.8333, 0.23], ["N", 1.0, 0.3333, 0.23], ["H", 0.3333, 1.0, 0.2513], ["H", 0.1667, 0.1667, 0.2513], ["H", 0.3333, 0.5, 0.2513], ["H", 0.5, 0.8333, 0.2513], ["H", 0.6667, 0.6667, 0.2513], ["H", 0.6667, 0.1667, 0.2513], ["H", 0.8333, 0.5, 0.2513], ["H", 0.0, 0.8333, 0.2513], ["H", 1.0, 0.3333, 0.2513], ["O", 0.4693, 0.8965, 0.769], ["O", 0.6396, 0.1251, 0.8001], ["O", 0.4249, 0.8499, 0.6703], ["Ge", 0.6466, 0.6787, 0.6418], ["O", 0.6708, 0.8674, 0.9545], ["O", 0.618, 0.4501, 0.9737], ["Zr", 0.3054, 0.4809, 0.6478], ["Ge", 0.3046, 0.4992, 0.9417], ["O", 0.5189, 0.2759, 0.6807], ["Ge", 0.9129, 0.6076, 0.6415], ["O", 0.5108, 0.6426, 0.6672], ["O", 0.3848, 0.6302, 0.9662], ["Ge", 0.5662, 0.8655, 0.9247], ["Ge", 0.2727, 0.5023, 0.7711], ["O", 0.8902, 0.0811, 0.9079], ["O", 0.6049, 0.2895, 0.7649], ["O", 0.0693, 0.267, 0.8652], ["Ge", 0.0562, 0.5452, 0.9227], ["Zr", 0.484, 0.0844, 0.7709], ["Zr", 0.2251, 0.3735, 0.839], ["O", 0.856, 0.2993, 0.7326], ["O", 0.3467, 0.6731, 0.6224], ["O", 0.3165, 0.7508, 0.7191], ["Ge", 0.5935, 0.2022, 0.8255], ["O", 0.4549, 0.4796, 0.7135], ["Ge", 0.727, 0.5543, 0.8231], ["O", 0.9088, 0.6208, 0.8253], ["O", 0.9977, 0.8795, 0.9159], ["O", 0.9891, 0.5345, 0.6221], ["O", 0.3199, 0.9971, 0.9156], ["O", 0.5061, 0.5267, 0.6235], ["Zr", 0.5012, 0.1561, 0.8928], ["O", 0.2839, 0.9876, 0.6875], ["Ge", 0.2588, 0.0694, 0.8346], ["O", 0.7071, 0.853, 0.774], ["O", 0.1827, 0.1912, 0.9122], ["O", 0.4359, 0.6316, 0.7557], ["O", 0.1016, 0.276, 0.7186], ["O", 0.575, 0.8478, 0.7198], ["O", 0.7925, 0.4914, 0.6669], ["O", 0.1714, 0.3676, 0.6207], ["O", 0.3203, 0.0583, 0.8675], ["O", 0.0547, 0.8093, 0.7218], ["O", 0.385, 0.7929, 0.9265], ["O", 0.1422, 0.8874, 0.8314], ["Zr", 0.8034, 0.2022, 0.9228], ["Zr", 0.8656, 0.6413, 0.705], ["Ge", 0.0393, 0.1286, 0.8875], ["O", 0.5754, 0.1196, 0.7282], ["O", 0.6758, 0.6149, 0.8518], ["O", 0.0984, 0.0437, 0.7452], ["Zr", 0.1781, 0.968, 0.6502], ["O", 0.789, 0.7099, 0.7358], ["Ge", 0.3849, 0.8378, 0.6355], ["O", 0.3295, 0.1867, 0.9619], ["O", 0.1935, 0.3373, 0.9617], ["O", 0.6136, 0.0289, 0.9092], ["O", 0.6832, 0.596, 0.7909], ["O", 0.4061, 0.1078, 0.8123], ["O", 0.2238, 0.8368, 0.6251], ["O", 0.8356, 0.1993, 0.9614], ["Ge", 0.7028, 0.3045, 0.735], ["Zr", 0.8096, 0.8064, 0.9309], ["O", 0.2901, 0.1121, 0.6238], ["O", 0.0978, 0.697, 0.9032], ["Zr", 0.5503, 0.5638, 0.8838], ["O", 0.0606, 0.9973, 0.6833], ["O", 0.3051, 0.3187, 0.6656], ["O", 0.6824, 0.1791, 0.668], ["O", 0.9966, 0.9651, 0.6304], ["Ge", 0.4085, 0.3326, 0.6935], ["O", 0.2444, 0.5006, 0.8067], ["Zr", 0.0318, 0.4039, 0.7101], ["O", 0.3758, 0.4965, 0.8633], ["Zr", 0.4379, 0.9489, 0.7063], ["O", 0.8569, 0.172, 0.6219], ["O", 0.6079, 0.1618, 0.8597], ["O", 0.0153, 0.7428, 0.6642], ["O", 0.6847, 0.8281, 0.6232], ["O", 0.782, 0.7573, 0.6704], ["O", 0.9426, 0.8419, 0.7886], ["Ge", 0.7837, 0.7473, 0.7705], ["O", 0.7959, 0.6466, 0.6224], ["O", 0.2419, 0.2126, 0.8271], ["O", 0.6396, 0.3273, 0.6229], ["O", 0.3004, 0.961, 0.7403], ["O", 0.1563, 0.5222, 0.7496], ["Zr", 0.1558, 0.7199, 0.7426], ["O", 0.0026, 0.5746, 0.7164], ["Ge", 0.175, 0.9911, 0.7175], ["Zr", 0.4279, 0.6432, 0.7046], ["O", 0.0168, 0.5357, 0.9585], ["O", 0.2439, 0.531, 0.685], ["O", 0.3096, 0.1997, 0.7188], ["O", 0.5147, 0.9875, 0.6205], ["O", 0.8307, 0.7388, 0.9653], ["O", 0.0184, 0.0391, 0.9618], ["O", 0.7212, 0.4501, 0.7179], ["Ge", 0.6557, 0.3164, 0.6579], ["O", 0.6339, 0.3747, 0.827], ["O", 0.4374, 0.4791, 0.9267], ["O", 0.6175, 0.7648, 0.904], ["O", 0.8244, 0.0324, 0.6726], ["O", 0.1237, 0.7291, 0.7833], ["O", 0.9651, 0.3343, 0.6719], ["Ge", 0.5575, 0.8178, 0.7562], ["O", 0.7174, 0.5996, 0.9153], ["O", 0.1874, 0.8356, 0.9624], ["O", 0.9181, 0.394, 0.9081], ["O", 0.4932, 0.0124, 0.963], ["O", 0.5123, 0.3475, 0.8917], ["O", 0.1955, 0.5093, 0.9174], ["Ge", 0.0284, 0.768, 0.8062], ["Zr", 0.1361, 0.8891, 0.8908], ["Ge", 0.9039, 0.9384, 0.6634], ["O", 0.0598, 0.0053, 0.8684], ["Ge", 0.3414, 0.908, 0.9442], ["O", 0.6388, 0.2642, 0.9257], ["Zr", 0.5931, 0.4163, 0.9328], ["Ge", 0.837, 0.1818, 0.6568], ["O", 0.2647, 0.3385, 0.7678], ["Ge", 0.1862, 0.2233, 0.7404], ["Ge", 0.1746, 0.1705, 0.948]]}, "definitions": "The barrier for holes is the channel's valence edge less the insulator's, and that for electrons is the insulator's conduction edge less the channel's. By our own rule, the glass's valence edge passes over one filled level for every 20 anions, which in oxides usually puts it 0.2 to 0.7 eV under the highest, and with nitrogen can put it further. Its conduction edge passes over up to as many empty levels that are spread over fewer than ten atoms.", "run_times": ["r²SCAN and HSE06 on the channel's crystal (4 atoms): 11 s on 16 vCPUs (Intel Xeon).", "melt, quench and vibrations of the glass with PET-MAD, 6 runs (105 atoms): 1,312 to 3,438 s each on 4 vCPUs (AMD EPYC, Intel Xeon).", "r²SCAN relaxation of the glass in the DFT code, 6 runs (105 atoms): 125 to 722 s each on 16 vCPUs (AMD EPYC, Intel Xeon).", "levels of the glass in the DFT code, once with HSE06 and twice with dielectric-dependent PBE0, 6 runs (105 atoms): 249 to 643 s each on 16 vCPUs (AMD EPYC, Intel Xeon).", "melt and quench of the insulator on the channel with PET-MAD, 10 runs (291 atoms): 781 to 3,903 s each on 16 vCPUs (AMD EPYC, Intel Xeon).", "r²SCAN relaxation of the stack in the DFT code, 10 runs (381 atoms): 329 to 921 s each on 16 vCPUs (AMD EPYC, Intel Xeon)."]}